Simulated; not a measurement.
{"formula": "KZn(BH4)3", "space_group": "R3", "property": "effective masses", "method": {"name": "r²SCAN without spin–orbit coupling or phonons, as the bare bands' conductivity masses, averaged over each edge's carriers at 300 K", "program": "The DFT code and BoltzTraP2 26.3.1", "known_error": "In our tests against HSE06 with spin–orbit coupling, r²SCAN's mean masses were 8% off for the electrons of 12 semiconductors and 13% off for the holes of nine, which were mostly too light."}, "notes": ["A carrier's mass is the harmonic mean over directions.", "The distance to the next band is the least at one k-point, among the states within 0.1 eV of the edge.", "Spin–orbit coupling splits a degenerate valence top, and can make the holes' density-of-states mass lighter.", "Coordinates of k are in the reciprocal axes of the conventional cell.", "The remaining notes are on the crystal's structure and ground state.", "The gap in r²SCAN is typically 20 to 30% too narrow, by our tests."], "caution": "The crystal's structure or ground state is in some doubt; see the notes after the results.", "values": {"electron_mass_mₑ": 1.1, "electron_masses_by_direction_mₑ": {"in the ab plane": 1.2, "along c": 0.9}, "electron_density_of_states_mass_mₑ": 1.7, "effective_density_of_conduction_states_at_300_K_per_cm3": 5.8e+19, "conduction_bottom_at": "near k = (0, 0, 0.61)", "distance_to_the_next_conduction_band_eV": 0.18, "hole_mass_mₑ": 2.6, "hole_masses_by_direction_mₑ": {"in the ab plane": 2.0, "along c": 5.8}, "hole_density_of_states_mass_mₑ": 5.2, "effective_density_of_valence_states_at_300_K_per_cm3": 3e+20, "valence_top_at": "zone-boundary point k = (0, 0, 1.5)", "distance_to_the_next_valence_band_eV": 0.0}, "structure": {"cell": {"a": 7.549, "c": 11.835}, "sites": [["K", "3a", 0, 0, -0.0112], ["Zn", "3a", 0, 0, 0.4935], ["B", "9b", 0.0306, 0.3882, 0.1545], ["H", "9b", 0.047, 0.2242, 0.576], ["H", "9b", 0.1171, 0.4401, 0.8441], ["H", "9b", 0.1519, 0.4469, 0.0731], ["H", "9b", 0.1882, 0.4432, 0.4609]], "relaxed_in": "r²SCAN", "starting_structure": "a measured one from the Crystallography Open Database"}, "ground_state": {"method": "r²SCAN", "program": "dft", "energy_above_hull_meV_per_atom": 16, "magnetic_order": "none"}, "notes_on_the_results": {"notes": ["Two bands meet at the valence top.", "The remaining notes are on the crystal's structure and ground state.", "Its volume ends 6% larger and its cell's c ends 8% longer than in the measured structure from which it began, which is beyond the usual error."]}, "run_times": {"this_property": ["r²SCAN single point with band energies, 5 runs (17 atoms, 50 k-points): from 8 s (bands at 60 k-points) to 15 s (bands at 289 k-points) on 16 vCPUs (AMD EPYC), summing to 63 s.", "r²SCAN single point with band energies (17 atoms, 50 k-points, bands at 2 k-points): 7 s on 4 vCPUs (AMD EPYC).", "BoltzTraP2, band interpolation and Boltzmann transport (17 atoms, 6 bands, 572 irreducible k-points): 8 s on 4 vCPUs (AMD EPYC).", "Together these used 18 vCPU-minutes."]}}